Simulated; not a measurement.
{"formula": "Fe5Co6Rh", "space_group": "Cmmm", "property": "magnetocrystalline anisotropy and orbital moments", "method": {"name": "r²SCAN with spin–orbit coupling, in the projected form, by second variation, summed by tetrahedra, without the spins' canting", "program": "dft", "known_error": "On 20 ferromagnetic metals in our tests, given their measured structures and orders, it had the measured easy direction for 16 and the anisotropy constant within a factor of two for 10, but another order can reverse its sign. r²SCAN has no unique form for spins that can tilt. On 60 random magnets with small cells, in the DFT code but with smearing, older PAW data and coarser k-meshes, the spin–orbit part in its multicollinear form, which we trust less, differed from the projected form's by a median of 21%, and had the other sign for 6."}, "notes": ["The anisotropy is for 0 K, and includes the dipolar energy. We haven't tested the orbital moments against measurements.", "An element's sites are numbered as they come in the structure.", "The remaining notes are on the crystal's structure and ground state.", "r²SCAN puts the magnetic metals Cr, Fe and Co too low in energy beside many of their compounds, so one that has been made can seem unstable, most of all where that element is among its competing phases.", "r²SCAN can give a metal moments that are too large, or that the real one lacks, and can choose the wrong order."], "caution": "Some of these results are doubtful; see the notes after them.", "values": {"anisotropy_constant_MJ_per_m3": 0.11, "anisotropy_energy_meV_per_magnetic_atom": 0.0086, "easy_axis": "a", "hard_axis": "b", "direction_is_clear_of_the_k_point_error": false, "spin_magnetisation_T": 2.23, "orbital_moments_μB": {"spins along a": {"Fe1": 0.057, "Fe2": 0.054, "Fe3": 0.055, "Co1": 0.069, "Co2": 0.061, "Rh": 0.098}, "spins along c": {"Fe1": 0.052, "Fe2": 0.056, "Fe3": 0.058, "Co1": 0.063, "Co2": 0.065, "Rh": 0.083}}}, "structure": {"cell": {"a": 4.023, "b": 12.105, "c": 5.745}, "sites": [["Fe", "2a", 0, 0, 0], ["Fe", "4i", 0, 0.3336, 0], ["Fe", "4j", 0, 0.3351, 0.5], ["Co", "4l", 0, 0.5, 0.2392], ["Co", "8n", 0, 0.1697, 0.2466], ["Rh", "2d", 0, 0, 0.5]], "relaxed_in": "r²SCAN", "starting_structure": "a calculated one from the Alexandria database"}, "ground_state": {"method": "r²SCAN", "program": "dft", "energy_above_hull_meV_per_atom": 23, "magnetic_order": "ferromagnetic"}, "notes_on_the_results": {"notes": ["Spin–orbit coupling is added to the collinear state by second variation. In r²SCAN the spin moments within atomic spheres are Fe1 3.06, Fe2 3.05, Fe3 3.11, Co1 2.01, Co2 1.98, Rh 0.90 μB. The magnetic atoms are taken to be those of Fe1, Fe2, Fe3, Co1 and Co2.", "The easiest direction comes out as a. Spins along c cost 0.0086 meV per magnetic atom more, and along b, the hardest, 0.0551. The barrier between the first two is K = 0.108 MJ/m³, to within about 0.060 from the k-points and how they are summed. K is too near its error, so which direction is easier isn't settled.", "In meV per magnetic atom, the energy along c less that along a is made of +0.0041 from spin–orbit coupling in second variation with smearing, +0.0034 from removing the smearing and +0.0011 from the dipolar fields between the atoms (without a sample's shape). Half the change in each element's spin–orbit energy is Fe −0.0042, Co −0.0026, Rh +0.0114. That splits what two elements cause together equally between them, and would add up to the first part if second order were exact. The shares leave out what removing the smearing adds, so they are at best a rough guide to which element causes the anisotropy.", "Orbital moments are means over a site's atoms, projected on orthogonalised (Löwdin) atomic orbitals, in second variation, and positive where parallel to the atom's spin.", "The anisotropy field 2|K|/M would be 0.122 T and the hardness 0.17, but no field, magnetic hardness or energy product is given as a value, since K's sign isn't settled.", "The dipolar part is summed over the spin density of the run without spin–orbit coupling. It leaves out each atom's field on itself, taking an atom to be all the points that lie nearest to it.", "In its projected form, r²SCAN sees the spin density only along the direction that is being tested, so a tilt of the spins away from that direction has no exchange field. Symmetry lets the spins cant when they lie along some of these directions. The projected form leaves out the energy of that canting, which can exceed the whole anisotropy, and reverse its sign.", "The finest k-mesh has 2,592 points. The directions' energies are summed on it by tetrahedra, which have no smearing but converge more slowly with the k-mesh. The density, the spin and orbital moments and the elements' shares have a Gaussian smearing of 0.1 eV. The PAW data and the cutoff, of 561 eV, are the defaults of the DFT code.", "The remaining notes are on the crystal's structure and ground state.", "The ground state leaves out spin–orbit coupling, which is strong on Rh, and can change or remove the moments, and with them the order and any gap."]}, "run_times": {"this_property": ["r²SCAN single point (12 atoms, 324 k-points, spin-polarised): 31 s on 8 vCPUs (Intel Xeon).", "NumPy and SciPy, dipolar sum over the spin density: 5 s on 8 vCPUs (Intel Xeon).", "r²SCAN single point with force-theorem magnetic anisotropy, continued from the converged state (12 atoms, 324 k-points, 2,592-point k-mesh for the non-self-consistent bands, spin-polarised): 5.8 min on 8 vCPUs (Intel Xeon).", "Together these used 52 vCPU-minutes."]}}